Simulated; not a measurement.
{"formula": "PtTiS4", "space_group": "P2/m", "property": "effective masses", "method": {"name": "r²SCAN+rVV10 without spin–orbit coupling or phonons, as the bare bands' conductivity masses, averaged over each edge's carriers at 300 K", "program": "The DFT code and BoltzTraP2 26.3.1"}, "notes": ["The layers lie in the ab plane.", "A carrier's mass is the harmonic mean over directions.", "The distance to the next band is the least at one k-point, among the states within 0.1 eV of the edge.", "Spin–orbit coupling on its heavy atoms can change the masses markedly.", "Coordinates of k are in the reciprocal axes of the conventional cell."], "caution": "Some of these results are doubtful; see the notes after them.", "values": {"electron_mass_mₑ": 0.79, "electron_masses_by_direction_mₑ": {"normal to the bc plane": 0.42, "along b": 0.88, "along c": 3.7}, "electron_mass_within_layers_mₑ": 0.57, "electron_density_of_states_mass_mₑ": 3.0, "effective_density_of_conduction_states_at_300_K_per_cm3": 1.3e+20, "conduction_bottom_at": "near k = (0.23, 0.24, −0.12)", "distance_to_the_next_conduction_band_eV": 0.28, "hole_mass_mₑ": 1.2, "hole_masses_by_direction_mₑ": {"at 8° from [10−1]": 0.91, "along b": 1.3, "at 9° from [101]": 1.4}, "hole_mass_within_layers_mₑ": 1.2, "hole_density_of_states_mass_mₑ": 1.4, "effective_density_of_valence_states_at_300_K_per_cm3": 4.1e+19, "valence_top_at": "Γ", "distance_to_the_next_valence_band_eV": 0.08}, "structure": {"cell": {"a": 5.841, "b": 3.485, "c": 5.698, "beta": 88.66}, "sites": [["Pt", "1a", 0, 0, 0], ["Ti", "1e", 0.5, 0.5, 0], ["S", "2m", 0.3298, 0, 0.2475], ["S", "2n", 0.1619, 0.5, 0.7609]], "relaxed_in": "r²SCAN+rVV10", "starting_structure": "a calculated one from the Open Quantum Materials Database"}, "ground_state": {"method": "r²SCAN+rVV10", "program": "dft", "energy_above_hull_meV_per_atom": 79, "magnetic_order": "none"}, "notes_on_the_results": {"notes": ["The gap of these bands, 0.66 eV, is well under HSE06's with spin–orbit coupling, 1.23, so their edges may be other states than the real ones, or have other shapes.", "The interpolation failed our checks on a uniform k-mesh of 450 points, so these masses are from one of 1,200, with any finer points near the band edges.", "The remaining notes are on the crystal's structure and ground state.", "The crystal's relaxation moved far from the starting structure.", "At its size, the gap in r²SCAN+rVV10 is typically 20 to 40% too narrow, by our tests, and can be under half the real one."], "on_the_method": {"known_error": "These bands' gap is far from HSE06's, which our tests don't cover, and a light band's mass can then be off by a factor of two or more."}}, "run_times": {"this_property": ["r²SCAN+rVV10 single point with band energies (6 atoms, 192 k-points, bands at 130 k-points): 10 s on 4 vCPUs (AMD EPYC).", "r²SCAN+rVV10 single point with band energies, 9 runs (6 atoms, 192 k-points): from 5 s (bands at 320 k-points) to 10 s (bands at 744 k-points) on 16 vCPUs (AMD EPYC), summing to 63 s.", "BoltzTraP2, band interpolation and Boltzmann transport (6 atoms, 5 bands, 634 irreducible k-points): 8 s on 4 vCPUs (Intel Xeon).", "BoltzTraP2, band interpolation and Boltzmann transport (6 atoms, 5 bands, 1,830 irreducible k-points): 37 s on 32 vCPUs (Intel Xeon).", "Together these used 38 vCPU-minutes."]}}